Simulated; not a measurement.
{"formula": "AgRh2S4", "space_group": "Fd-3m", "property": "Bader charges", "method": {"name": "r²SCAN, with Bader's analysis of the density", "program": "our DFT code", "known_error": "In our tests on over 100 crystals, our DFT code's and VASP's mean charges of an element differed by 0.01 e in the median, and by about 0.3 e at most, in perchlorates, where our DFT code's match a calculation with all the electrons."}, "notes": ["A Bader charge is not an oxidation state: in a salt it's usually smaller, and in an alloy it also counts how the atoms share the space.", "Our own script averages the atoms' charges, and gives any maximum of the density on a bond between two like atoms of a non-metal or metalloid to those atoms.", "Electrons between the atoms, as in an electride, count as an atom's unless the density has a maximum there."], "values": {"mean_charges_e": {"Ag": 0.47, "Rh": 0.63, "S": -0.43}, "mean_basin_volumes_Å3": {"Ag": 21.1, "Rh": 14.1, "S": 19.8}}, "structure": {"origin_choice": 2, "cell": {"a": 10.089}, "sites": [["Ag", "8a", 0.125, 0.125, 0.125], ["Rh", "16d", 0.5, 0.5, 0.5], ["S", "32e", 0.2658, 0.2658, 0.2658]], "relaxed_in": "r²SCAN", "starting_structure": "a calculated one, made by putting other elements into a structure from the Materials Project or the Crystallography Open Database and relaxing it with the learned potential PET-OMat"}, "ground_state": {"method": "r²SCAN", "program": "our DFT code", "energy_above_hull_meV_per_atom": 17, "magnetic_order": "none"}, "run_times": {"this_property": ["Our DFT code, r²SCAN single point with Bader charges (14 atoms, 7×7×7 k-mesh): 21 s on 4 vCPUs (AMD EPYC)."]}}